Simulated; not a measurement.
{"formula": "ScHf2TiN4", "space_group": "P2/m", "property": "relaxed structure and formation energy", "method": {"name": "r²SCAN", "program": "dft", "known_error": "On compounds other than oxides and halides in our tests, it missed measured formation enthalpies by 0.06 eV per atom and volumes by 1.6% on average. Its competing phases and elements may have used any of our builds. Put on one zero, their energies agreed within 0.13 meV per atom in nine of ten, but about one magnetic run in fifty ended in another state."}, "notes": ["A learned potential took the relaxation's first steps, and DFT finished it. No distortion of lower symmetry was looked for, except any that an order of spins or orbitals brings, so the crystal may be unstable against one.", "The values with spin–orbit coupling rest on a further run, with no atom moved and the spins started along c. All the others leave it out.", "The hull is built from a list of measured and predicted phases of these elements, in the same method. Most of those were relaxed by a learned potential and then loosely by DFT, which in a few left the potential's cell as it was.", "In our tests the cohesive energies of 22 transition metals missed by 0.4 eV per atom on average, and a compound carries its elements' errors in proportion.", "The states at the Fermi level are averaged over about 0.1 eV.", "A label such as Hf1 counts that element's sites, in the structure's order.", "The formation energy is relative to hcp Sc (ferromagnetic in r²SCAN, unlike the real metal; the moments lower that metal by about 40 meV per Sc atom), hcp Hf, ω-Ti (lower in r²SCAN than its usual form) and N₂ molecules.", "Our list of phases has no other structure of this formula, so none was compared."], "caution": "Some of these results are doubtful; see the notes after them.", "values": {"formation_energy_eV_per_atom": -1.988, "energy_above_hull_meV_per_atom": 33, "cohesive_energy_eV_per_atom": 7.06, "band_gap_eV": 0.0, "states_at_fermi_level_per_eV_per_atom": 0.3, "unenhanced_sommerfeld_coefficient_mJ_per_K2_per_mol_of_atoms": 0.71, "density_g_per_cm3": 9.5, "volume_Å3_per_atom": 11.05, "magnetic_order": "antiferromagnetic", "kind_of_order_is_decided_in_this_method": false, "net_moment_μB_per_formula_unit": 0.0, "formation_energy_with_spin_orbit_eV_per_atom": -1.986, "band_gap_with_spin_orbit_eV": 0.0, "states_at_fermi_level_with_spin_orbit_per_eV_per_atom": 0.3, "dimensions_of_bonding": 3, "is_polar": false, "nearest_neighbours_Å": {"Hf–N": 2.22, "Ti–N": 2.22, "Sc–N": 2.23}, "neighbours": {"Sc": "6 N (2 at 2.23 and 4 at 2.24 Å), 6 Hf (4 at 3.14 and 2 at 3.15 Å), 2 Sc at 3.16 Å and 4 Ti at 3.16 Å [ScN₆ octahedron]", "Hf1": "6 N (2 at 2.23 and 4 at 2.24 Å), 4 Sc at 3.14 Å, 2 Ti at 3.15 Å and 6 Hf at 3.16 Å [HfN₆ octahedron]", "Hf2": "6 N at 2.22 Å, 4 Ti at 3.14 Å, 2 Sc at 3.15 Å and 6 Hf at 3.16 Å [HfN₆ octahedron]", "Ti": "6 N at 2.22 Å, 6 Hf (4 at 3.14 and 2 at 3.15 Å), 2 Ti at 3.16 Å and 4 Sc at 3.16 Å [TiN₆ octahedron]", "N1": "2 Ti at 2.22 Å, 3 Hf (1 at 2.22 and 2 at 2.24 Å) and 1 Sc at 2.23 Å", "N2": "1 Ti at 2.22 Å, 3 Hf (2 at 2.22 and 1 at 2.23 Å) and 2 Sc at 2.24 Å"}, "lowest_mixture_of_other_formulas": [{"formula": "ScHfN2", "space_group": "R-3m", "share_of_atoms": 0.5, "formation_energy_eV_per_atom": -2.111, "structure_is_from": "Alexandria"}, {"formula": "HfN", "space_group": "P6_3/mmc", "share_of_atoms": 0.25, "formation_energy_eV_per_atom": -1.918, "structure_is_from": "OQMD"}, {"formula": "TiN", "space_group": "Fm-3m", "share_of_atoms": 0.25, "formation_energy_eV_per_atom": -1.943, "structure_is_from": "the Materials Project"}], "energy_above_that_mixture_meV_per_atom": 33}, "structure": {"cell": {"a": 5.435, "b": 3.156, "c": 5.468, "beta": 109.52}, "sites": [["Sc", "1a", 0, 0, 0], ["Hf", "1e", 0.5, 0.5, 0], ["Hf", "1g", 0.5, 0, 0.5], ["Ti", "1f", 0, 0.5, 0.5], ["N", "2m", 0.248, 0, 0.7469], ["N", "2n", 0.2511, 0.5, 0.2529]], "relaxed_in": "r²SCAN", "before_relaxation": {"source": "a calculated one from the Alexandria database", "space_group": "P2/m", "cell": {"a": 5.455, "b": 3.161, "c": 5.488, "beta": 109.49}, "sites": [["Sc", "1a", 0, 0, 0], ["Hf", "1e", 0.5, 0.5, 0], ["Hf", "1g", 0.5, 0, 0.5], ["Ti", "1f", 0, 0.5, 0.5], ["N", "2m", 0.2477, 0, 0.7464], ["N", "2n", 0.2513, 0.5, 0.2531]]}}, "notes_on_the_results": {"notes": ["Through its 6 N, Sc shares edges with 2 Sc, 6 Hf and 4 Ti, and corners with 6 Hf. Through its 6 N, Hf1 shares edges with 4 Sc, 6 Hf and 2 Ti, and corners with 6 Ti. Through its 6 N, Hf2 shares edges with 2 Sc, 6 Hf and 4 Ti, and corners with 6 Sc. Through its 6 N, Ti shares edges with 4 Sc, 6 Hf and 2 Ti, and corners with 6 Hf.", "The HfN in the mixture lies 39 meV per atom below a measured form, which is in space group Fm-3m (COD 1539063).", "The magnetic order is undecided, since the lowest states are too close to rank with confidence. Only some starts reach its moments, and DFT often gives such a metal moments that the real one lacks, so this one's may not be real."]}, "run_times": {"relaxation_and_ground_state": ["The learned potential PET-MAD, first guess at the structure, which DFT may not use (8 atoms): 12 s on 4 vCPUs (AMD EPYC).", "r²SCAN single point, 9 runs (8 atoms): from 10 s (120 k-points, spin-polarised) to 20 s (336 k-points, spin-polarised, light settings) on 4 vCPUs (AMD EPYC), summing to 2.0 min.", "r²SCAN single point, 9 runs: from 7 s (8 atoms, 960 k-points) to 37 s (16 atoms, 480 k-points, spin-polarised) on 16 vCPUs (AMD EPYC), summing to 2.2 min.", "r²SCAN relaxation, 4 runs: from 8 s (8 atoms, 420 k-points, 5 steps) to 68 s (16 atoms, 480 k-points, spin-polarised, 6 steps) on 16 vCPUs (AMD EPYC), summing to 2.1 min.", "r²SCAN single point with band energies (16 atoms, 480 k-points, bands at 344 k-points, spin-polarised): 69 s on 16 vCPUs (AMD EPYC).", "r²SCAN single point with density of states (16 atoms, 126 k-points, 1,008-point k-mesh for the density of states, spin-polarised): 27 s on 16 vCPUs (AMD EPYC).", "r²SCAN+SOC single point with density of states (16 atoms, 126 k-points, 1,008-point k-mesh for the density of states): 1.9 min on 16 vCPUs (AMD EPYC).", "Together these used 2.2 vCPU-hours."]}}